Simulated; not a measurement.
{"formula": "BaPb2TeO6", "space_group": "P2_1/c", "property": "relaxed structure and formation energy", "method": {"name": "r²SCAN", "program": "dft", "known_error": "On oxides and halides in our tests, it missed measured formation enthalpies by 0.07 eV per atom and volumes by 1% on average. Its competing phases and elements may have used any of our builds. Put on one zero, their energies agreed within 0.13 meV per atom in nine of ten, but about one magnetic run in fifty ended in another state."}, "notes": ["A learned potential took the relaxation's first steps, and DFT finished it. No distortion of lower symmetry was looked for, except any that an order of spins or orbitals brings, so the crystal may be unstable against one.", "The values with spin–orbit coupling rest on a further run, with no atom moved. All the others leave it out. In our tests on four compounds of Pb, formation energies lay 0.12 eV per atom below measured enthalpies on average without the coupling, and 0.03 below with it.", "The hull is built from a list of measured and predicted phases of these elements, in the same method. Most of those were relaxed by a learned potential and then loosely by DFT, which in a few left the potential's cell as it was.", "Without spin–orbit coupling, which lowers free atoms of Tl, Pb, Bi and Po, the cohesive energy is too high.", "A label such as O1 counts that element's sites, in the structure's order.", "The formation energy is relative to bcc Ba, fcc Pb, trigonal Te and O₂ molecules.", "Our list of phases has no other structure of this formula, so none was compared.", "The gap in r²SCAN is typically 20 to 30% too narrow, by our tests.", "With spin–orbit coupling a gap in r²SCAN is usually too narrow, so it needn't be nearer the real one than the gap without."], "structure": {"cell": {"a": 5.654, "b": 6.806, "c": 10.409, "beta": 123.19}, "sites": [["Ba", "2a", 0, 0, 0], ["Pb", "4e", 0.2074, 0.0597, 0.7186], ["Te", "2d", 0.5, 0, 0.5], ["O", "4e", 0.2055, 0.1507, 0.5009], ["O", "4e", 0.2373, 0.7174, 0.9185], ["O", "4e", 0.3597, 0.0881, 0.2932]], "relaxed_in": "r²SCAN", "before_relaxation": {"source": "a calculated one from the Alexandria database", "space_group": "P2_1/c", "cell": {"a": 5.736, "b": 6.833, "c": 10.525, "beta": 122.92}, "sites": [["Ba", "2a", 0, 0, 0], ["Pb", "4e", 0.2061, 0.0521, 0.7163], ["Te", "2d", 0.5, 0, 0.5], ["O", "4e", 0.1963, 0.1501, 0.4935], ["O", "4e", 0.244, 0.7228, 0.9172], ["O", "4e", 0.3741, 0.0852, 0.2936]]}}, "values": {"formation_energy_eV_per_atom": -1.658, "energy_above_hull_meV_per_atom": 30, "cohesive_energy_eV_per_atom": 4.36, "band_gap_eV": 3.42, "gap_is_direct": false, "least_direct_gap_eV": 3.6, "density_g_per_cm3": 7.68, "volume_Å3_per_atom": 16.76, "magnetic_order": "none", "formation_energy_with_spin_orbit_eV_per_atom": -1.594, "band_gap_with_spin_orbit_eV": 3.22, "least_direct_gap_with_spin_orbit_eV": 3.4, "dimensions_of_bonding": 3, "is_polar": false, "nearest_neighbours_Å": {"Te–O": 1.93, "Pb–O": 2.34, "Ba–O": 2.64}, "neighbours": {"Ba": "6 O (2 at 2.64, 2 at 2.65 and 2 at 2.73 Å)", "Pb": "5 O at 2.34 to 2.71 Å [1 more O at 3.07 Å]", "Te": "6 O (2 at 1.93, 2 at 1.94 and 2 at 1.96 Å) [TeO₆ octahedron]", "O1": "1 Te at 1.96 Å, 2 Pb at 2.34 and 2.62 Å and 1 Ba at 2.64 Å", "O2": "1 Te at 1.93 Å, 1 Pb at 2.36 Å (Te–O–Pb 103°) and 1 Ba at 2.73 Å", "O3": "1 Te at 1.94 Å, 2 Pb at 2.52 and 2.71 Å and 1 Ba at 2.65 Å"}, "shortest_distances_of_other_pairs_Å": {"Ba–Pb": 3.55, "Pb–Pb": 3.9}, "lowest_mixture_of_other_formulas": [{"formula": "Ba2PbTeO6", "space_group": "C2/m", "share_of_atoms": 0.4, "formation_energy_eV_per_atom": -2.107, "structure_is_by_analogy": true}, {"formula": "BaPb3Te2O10", "space_group": "P1", "share_of_atoms": 0.32, "formation_energy_eV_per_atom": -1.528, "structure_is_from": "our own calculations"}, {"formula": "Pb5TeO8", "space_group": "P2_1/c", "share_of_atoms": 0.28, "formation_energy_eV_per_atom": -1.269, "structure_is_from": "the Materials Project"}], "energy_above_that_mixture_meV_per_atom": 30}, "notes_on_the_results": {"notes": ["Through its 6 O, Ba shares faces with 2 Pb, and corners with 4 Pb and 6 Te. Through its 5 O, Pb shares a face with 1 Ba, edges with 1 Pb and 2 Te, and corners with 2 Ba, 2 Pb (Pb–O–Pb 120°) and 1 Te. Through its 6 O, Te shares edges with 4 Pb, and corners with 6 Ba and 2 Pb.", "No moments survive from a start with parallel spins.", "The band gap is indirect, from a point near k = (0.46, 0, −0.74) to Γ. The least direct gap lies at Γ. Here k is in the reciprocal axes of the conventional cell."]}, "run_times": {"relaxation_and_ground_state": ["The learned potential PET-MAD, first guess at the structure, which DFT may not use (20 atoms): 13 s on 4 vCPUs (AMD EPYC).", "r²SCAN single point, 2 runs (20 atoms): 17 s (24 k-points) and 1.9 min (36 k-points, spin-polarised) on 4 vCPUs (Intel Xeon).", "r²SCAN single point (20 atoms, 120 k-points): 17 s on 16 vCPUs (Intel Xeon).", "r²SCAN relaxation (20 atoms, 36 k-points, 6 steps): 14 s on 16 vCPUs (Intel Xeon).", "r²SCAN single point with band energies, 2 runs (20 atoms, 36 k-points): 8 s (bands at 27 k-points) and 16 s (bands at 77 k-points) on 16 vCPUs (Intel Xeon).", "r²SCAN single point with band energies (20 atoms, 36 k-points, bands at 11 k-points): 41 s on 4 vCPUs (Intel Xeon).", "r²SCAN+SOC single point with band energies, 2 runs (20 atoms, 24 k-points): 15 s (with a search for the band edges over many further k-points) and 21 s (bands at 13 k-points) on 16 vCPUs.", "Together these used 37 vCPU-minutes."]}}